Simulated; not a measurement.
{"material": "amorphous Ge₃₄As₂₉Se₃₇", "nominal_atomic_percent": {"As": 29.0, "Ge": 34.0, "Se": 37.0}, "how_its_cells_were_made": "A learned potential (a NEP) cooled 6 melts of about 100 atoms (starting temperature 1200 K) at 0.7 K/ps, under 0.3 GPa, and another, PET-MAD, annealed them. VASP, in r²SCAN+rVV10 without spin, then relaxed each glass's atoms and volume at 0 K. The melts were cooled under a load, which was chosen to bring six trial glasses near their measured densities. So fast a quench leaves more disorder than a real glass has, and the composition may really crystallise or unmix.", "cell": "Number 1 of 6. One cell's values scatter about the glass's.", "atoms_in_the_cell": {"As": 28, "Ge": 33, "Se": 36}, "structure": {"method": "A learned potential's quench, last relaxed in r²SCAN+rVV10 by our DFT code.", "cubic_cell_side_angstrom": 13.657, "positions_angstrom": {"As": [[5.13, 10.28, 10.91], [5.74, 3.96, 2.68], [10.72, 3.7, 2.47], [7.32, 13.32, 11.29], [2.56, 5.31, 11.8], [1.95, 7.04, 8.1], [9.91, 1.86, 12.25], [1.29, 10.31, 9.62], [8.15, 12.1, 13.22], [9.02, 2.02, 1.78], [0.72, 6.28, 13.17], [13.47, 8.39, 12.27], [11.66, 3.4, 11.4], [6.19, 8.98, 1.34], [13.54, 1.41, 4.64], [2.21, 13.43, 2.44], [0.27, 1.24, 2.16], [5.68, 3.55, 0.19], [9.27, 5.25, 6.13], [4.76, 4.48, 9.6], [7.32, 5.89, 2.4], [9.33, 0.6, 10.2], [0.95, 11.62, 6.04], [12.04, 7.65, 10.41], [6.96, 4.34, 6.18], [2.07, 9.13, 11.6], [10.06, 0.26, 3.14], [7.7, 2.02, 6.81]], "Ge": [[7.06, 11.33, 9.91], [4.52, 5.64, 13.25], [11.43, 7.94, 1.11], [1.44, 12.6, 10.47], [13.02, 4.17, 7.92], [12.19, 5.39, 0.93], [11.39, 10.54, 5.69], [4.13, 10.36, 1.93], [1.02, 3.66, 4.72], [5.41, 7.89, 10.39], [6.76, 5.31, 8.43], [2.99, 4.72, 7.81], [1.72, 7.41, 1.44], [12.03, 0.42, 12.84], [0.74, 9.37, 4.12], [6.14, 10.67, 13.14], [9.57, 10.33, 12.29], [1.76, 1.89, 11.99], [13.49, 0.09, 7.08], [2.6, 10.62, 7.54], [2.66, 12.79, 4.75], [3.53, 1.99, 2.69], [11.17, 11.87, 9.67], [7.31, 2.22, 3.61], [8.5, 8.79, 4.09], [9.32, 5.29, 3.67], [3.0, 7.23, 10.33], [6.64, 12.37, 4.23], [4.23, 12.5, 7.88], [7.93, 2.44, 9.23], [9.93, 2.9, 6.28], [11.2, 2.12, 4.31], [12.54, 9.72, 9.06]], "Se": [[3.8, 1.98, 0.19], [0.41, 6.96, 3.32], [3.99, 6.77, 1.65], [12.64, 8.83, 6.85], [3.56, 8.57, 6.89], [13.27, 2.74, 13.16], [8.56, 4.66, 9.84], [11.75, 11.23, 12.12], [10.46, 7.46, 3.46], [9.05, 9.94, 6.07], [1.58, 3.81, 2.43], [6.69, 7.66, 8.38], [11.93, 13.29, 1.65], [13.42, 5.79, 9.72], [7.76, 10.51, 2.54], [6.57, 11.99, 7.69], [4.46, 12.1, 0.39], [10.73, 5.26, 12.65], [8.95, 9.85, 9.99], [1.42, 13.11, 12.75], [6.15, 0.32, 2.49], [13.03, 5.15, 5.75], [3.24, 4.27, 5.48], [4.38, 11.0, 4.26], [13.13, 0.04, 9.71], [3.53, 13.57, 9.9], [11.33, 2.49, 8.18], [1.71, 9.86, 1.62], [4.05, 0.5, 6.15], [6.39, 6.79, 12.26], [9.3, 8.32, 13.52], [6.64, 7.29, 4.33], [5.6, 2.28, 9.96], [1.39, 3.05, 8.5], [11.22, 12.73, 6.66], [12.15, 10.37, 3.47]]}}, "density": {"method": "The volume that VASP's r²SCAN+rVV10 gave after the learned potential's quench.", "known_error": "It was about 4% under the measured density in 32 chalcogenide glasses and films.", "g_per_cm3": 4.78}, "thermal_conductivity": {"method": "Calculated by the harmonic theory of Allen and Feldman, in r²SCAN+rVV10 without spin, by our plane-wave PAW DFT code. That relaxed the cell's atoms again at its volume, to 0.003 eV/Å, and found its force constants by perturbation theory, at 300 eV and Γ. They were interpolated to 4×4×4 wavevectors, with the long-ranged forces of the Born charges. A mode's diffusivity sums its couplings to the others by the heat flux, and we gave that sum's delta function a Gaussian's standard deviation of 0.46 meV, which is four spacings of the lower half of the modes. The modes have Bose–Einstein statistics, and the structure is frozen at every temperature. Anharmonicity, the long free paths of sound waves, any electrons' heat and a film's interfaces are left out.", "known_error": "It usually reads low, and it failed its check on changes. For about 35 chalcogenide glasses and films at room temperature, it gave a median of about 0.75 of the measured value, and 0.6 to 1.15 for eight in ten. Most bulk selenides read about 0.7, as did Ge₂Sb₂Te₅, the best-measured film, while one laboratory's films and two Te-rich glasses mostly read high. It followed the changes among bulk Ge–Ga–Se glasses, but among like tellurides it did worse than assuming none. Other temperatures are unchecked, and many such glasses soften or crystallise below 600 K.", "at_300_k_w_per_m_k": 0.196, "along_x_y_and_z_at_300_k_w_per_m_k": [0.195, 0.194, 0.199], "by_temperature_w_per_m_k": {"100 K": 0.173, "150 K": 0.186, "200 K": 0.192, "250 K": 0.194, "300 K": 0.196, "400 K": 0.197, "500 K": 0.198, "600 K": 0.199}}, "dielectric_response": {"method": "Perturbation theory in r²SCAN+rVV10 by our DFT code, on one shifted k-point, with the ions' part from the harmonic modes at Γ. One soft mode can dominate that part in a cell.", "known_error": "These weren't checked against measurements, and defect levels in a quenched cell's gap can inflate them. In 99 chalcogenide cells the electronic constant was a median 6% above that of a method in VASP, and the static one 9%. In this cell, the program warned that the k-points may be too few for this response.", "electronic_dielectric_constant": 12.4, "static_dielectric_constant": 17.8, "mean_born_charges_e": {"As": -0.14, "Ge": 2.08, "Se": -1.79}}, "run_times": ["r²SCAN+rVV10 relaxation, perturbation theory with a field and Allen–Feldman sums in our DFT code (97 atoms): 775 s on 16 vCPUs (AMD EPYC)."]}